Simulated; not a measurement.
{"formula": "CaAgAs", "space_group": "P4/nmm", "property": "orbital make-up of the electronic states", "method": {"name": "r²SCAN, with Löwdin's projections of the states", "program": "our DFT code", "known_error": "In our tests on 61 crystals, our DFT code and VASP agreed within 0.05 eV on a centre and 1 point on a share nine times in ten, but another choice of orbitals often changes a share by 10 to 60% of itself, and typically moves a centre by 0.1 eV, or by 0.3 for an early metal's d and 0.7 for a metal's p."}, "notes": ["Our DFT code projects the states on free atoms' orbitals, made orthogonal by Löwdin's method, and our own script averages over energy, so counts and shares are approximate.", "A shell's centre is the mean energy of the middle 80% of its filled states, over all its element's atoms, and its marks are the means around their 10% and 90% points. Its count includes its share of the bonds, so a formally empty shell has one too.", "Energies are from the valence-band top, and states are counted down to −12 eV, or −17 for As 4s and As 4p. A shell may have gaps between its marks, so its centre is a mean and needn't be a level. Weight in a distant band can pull a mark far out, and the centre too.", "The shares of the highest filled and the lowest empty state are means over any states that are degenerate with them. Those within 0.3 eV can differ, since a flatter band nearby can outweigh that state.", "The rest of the states lies in shells that aren't named, such as most elements' outer s, or in no orbital, as between the atoms. At the lowest empty state it is so large that the named shells are a poor description. Most metals' empty p shells aren't projected on, so their neighbours' counts and shares take in part of that weight.", "The empty d shell of Ca is projected on for the shares, and not for the counts.", "The d shell of Ca is wide enough to take in part of the neighbours' states, so its weight in the filled states can be too high."], "caution": "The crystal's structure or ground state is in some doubt; see the notes after the results.", "structure": {"origin_choice": 2, "cell": {"a": 4.26, "c": 7.242}, "sites": [["Ca", "2c", 0.25, 0.25, 0.3286], ["Ag", "2a", 0.75, 0.25, 0], ["As", "2c", 0.25, 0.25, 0.7445]], "relaxed_in": "r²SCAN", "starting_structure": "a calculated one from the Alexandria database"}, "values": {"filled_shells": {"Ag 4d": {"electrons_per_atom": 9.9, "centre_eV": -5.16, "lower_mark_eV": -5.9, "upper_mark_eV": -3.7}, "As 4s": {"electrons_per_atom": 1.8, "centre_eV": -11.1, "lower_mark_eV": -11.4, "upper_mark_eV": -7.9}, "As 4p": {"electrons_per_atom": 4.7, "centre_eV": -2.7, "lower_mark_eV": -5.4, "upper_mark_eV": -1.2}}, "shares_within_0.3_eV_of_the_valence_band_top_percent": {"As 4p": 79, "Ag 4d": 11, "Ca 3d": 8, "the rest": 2}, "shares_within_0.3_eV_of_the_conduction_band_bottom_percent": {"Ca 3d": 60, "As 4p": 8, "As 4s": 5, "Ag 4d": 3, "the rest": 24}, "shares_of_the_highest_filled_state_percent": {"As 4p": 84, "Ag 4d": 11, "Ca 3d": 4, "the rest": 1}, "shares_of_the_lowest_empty_state_percent": {"As 4s": 36, "As 4p": 10, "Ca 3d": 6, "Ag 4d": 1, "the rest": 47}}, "ground_state": {"method": "r²SCAN", "program": "our DFT code", "energy_above_hull_meV_per_atom": 51, "magnetic_order": "none"}, "notes_on_the_results": {"notes": ["The remaining notes are on the crystal's structure and ground state.", "The crystal lies 51 meV per atom above another structure of this formula, a measured one (COD 7209305) in space group P-62m.", "In r²SCAN, a gap as narrow as this crystal's is often half the real one, or less."]}, "run_times": {"this_property": ["Our DFT code, r²SCAN single point with density of states, 2 runs (6 atoms, 196 k-points, 1,352-point k-mesh for the density of states): 55 to 56 s each on 4 vCPUs (Intel Xeon).", "Of these, the runs added for the analysis of the shells (methods run: r²SCAN) used 3.7 vCPU-minutes.", "Of these, the runs added for the analysis of the band edges (methods run: r²SCAN) used 3.7 vCPU-minutes.", "A calculation may also rest on runs that weren't added for it."]}}